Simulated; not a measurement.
{"formula": "ZrSnPo", "space_group": "P4/nmm", "property": "relaxed structure and formation energy", "method": {"name": "r²SCAN+rVV10", "program": "our DFT code", "known_error": "On compounds with a large volume per atom in our tests, it missed measured formation enthalpies by 0.06 eV per atom and volumes by 1.7% on average."}, "notes": ["A learned potential took the relaxation's first steps, and DFT finished it. No distortion of lower symmetry was looked for, except any that an order of spins or orbitals brings, so the crystal may be unstable against one.", "The values with spin–orbit coupling rest on a further run, with no atom moved. All the others leave it out. In our tests on six compounds, our DFT code and VASP differed by 0.01 eV per atom on average in the coupling's effect on the formation energy.", "The hull is built from a list of measured and predicted phases of these elements, in the same method. Most of those were relaxed by a learned potential and then loosely by DFT, which in a few left the potential's cell as it was.", "In our tests the cohesive energies of 22 transition metals missed by 0.4 eV per atom on average, and a compound carries its elements' errors in proportion.", "Without spin–orbit coupling, which lowers free atoms of Tl, Pb, Bi and Po, the cohesive energy is too high.", "The density takes Po's mass number as 209.", "The states at the Fermi level are averaged over about 0.1 eV.", "Our list of phases has no other structure of this formula, so none was compared.", "Nearly all the compounds of Po from which the hull is built are copies of like elements' compounds, so a missing competing phase is likelier than usual.", "Polonium has no stable isotope, so this crystal is radioactive."], "values": {"formation_energy_eV_per_atom": -0.641, "energy_above_hull_meV_per_atom": 0, "cohesive_energy_eV_per_atom": 4.6, "band_gap_eV": 0.0, "states_at_fermi_level_per_eV_per_atom": 0.18, "unenhanced_sommerfeld_coefficient_mJ_per_K2_per_mol_of_atoms": 0.43, "density_g_per_cm3": 9.09, "volume_Å3_per_atom": 25.51, "magnetic_order": "none", "formation_energy_with_spin_orbit_eV_per_atom": -0.578, "band_gap_with_spin_orbit_eV": 0.0, "states_at_fermi_level_with_spin_orbit_per_eV_per_atom": 0.18, "dimensions_of_bonding": 3, "is_polar": false, "nearest_neighbours_Å": {"Sn–Sn": 2.93, "Zr–Sn": 3.08, "Zr–Po": 3.13}, "neighbours": {"Zr": "4 Sn at 3.08 Å and 5 Po (4 at 3.13 and 1 at 3.27 Å)", "Sn": "4 Sn at 2.93 Å and 4 Zr at 3.08 Å", "Po": "5 Zr (4 at 3.13 and 1 at 3.27 Å) and 4 Po at 3.64 Å"}, "shortest_distances_of_other_pairs_Å": {"Sn–Po": 3.97}, "lowest_mixture_of_other_formulas": [{"formula": "ZrPo2", "space_group": "P-3m1", "share_of_atoms": 0.5, "formation_energy_eV_per_atom": -0.75, "structure_is_by_analogy": true}, {"formula": "ZrSn2", "space_group": "Fddd", "share_of_atoms": 0.5, "formation_energy_eV_per_atom": -0.494, "structure_is_from": "the Materials Project"}], "energy_above_that_mixture_meV_per_atom": -19}, "structure": {"origin_choice": 2, "cell": {"a": 4.137, "c": 8.942}, "sites": [["Zr", "2c", 0.25, 0.25, 0.2548], ["Sn", "2a", 0.75, 0.25, 0], ["Po", "2c", 0.25, 0.25, 0.6208]], "relaxed_in": "r²SCAN+rVV10", "before_relaxation": {"source": "a guess, made by putting other elements into another crystal's structure, with its cell estimated from like compounds, by learned potentials and a fit to DFT's volumes", "space_group": "P4/nmm", "origin_choice": 2, "cell": {"a": 4.168, "c": 8.877}, "sites": [["Zr", "2c", 0.25, 0.25, 0.2586], ["Sn", "2a", 0.75, 0.25, 0], ["Po", "2c", 0.25, 0.25, 0.6209]]}}, "notes_on_the_results": {"notes": ["The formation energy is relative to ω-Zr (lower in r²SCAN+rVV10 than its usual form), grey Sn and simple cubic Po.", "The relaxed crystal is itself among the listed phases, one built by analogy with a form of ZrSnTe.", "No lower state came from starting with parallel spins.", "It has no gap, as the valence and conduction bands overlap, by at least 0.25 eV.", "With spin–orbit coupling it has no gap, as the valence and conduction bands overlap by at least 0.18 eV. Without it there is none, as they overlap by at least 0.25 eV. The two overlaps come from different k-points, so a change in them needn't all be the coupling's."]}, "run_times": {"relaxation_and_ground_state": ["The learned potential PET-MAD, first guess at the structure, which DFT may not use (6 atoms): 11 s on 4 vCPUs (Intel Xeon).", "Our DFT code, r²SCAN+rVV10 single point, 6 runs (6 atoms): from 8 s (196 k-points, light settings) to 44 s (64 k-points, spin-polarised) on 4 vCPUs (Intel Xeon), summing to 2.4 min.", "Our DFT code, r²SCAN+rVV10 relaxation, 2 runs (6 atoms): 91 s (294 k-points, 6 steps) and 96 s (128 k-points, 9 steps) on 4 vCPUs (Intel Xeon).", "Our DFT code, r²SCAN+rVV10 single point with band energies, 2 runs (6 atoms, 294 k-points): 18 s (bands at 148 k-points) and 35 s (bands at 460 k-points) on 16 vCPUs (Intel Xeon).", "Our DFT code, r²SCAN+rVV10 single point with band energies, 2 runs (6 atoms, 294 k-points): 14 s (bands at 20 k-points) and 18 s (bands at 10 k-points) on 4 vCPUs (Intel Xeon).", "Our DFT code, r²SCAN+rVV10 single point with density of states (6 atoms, 128 k-points, 1,024-point k-mesh for the density of states): 20 s on 4 vCPUs (Intel Xeon).", "Our DFT code, r²SCAN+rVV10+SOC single point with density of states (6 atoms, 128 k-points, 1,024-point k-mesh for the density of states): 88 s on 16 vCPUs (Intel Xeon).", "Our DFT code, r²SCAN+rVV10+SOC single point with band energies (6 atoms, 128 k-points, bands at 13 k-points): 30 s on 16 vCPUs (Intel Xeon).", "Together these used 72 vCPU-minutes."]}}